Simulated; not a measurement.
{"formula": "AgIn3P2Se2", "space_group": "P-4m2", "property": "point defect", "of": {"defect": "P vacancy"}, "method": {"name": "r²SCAN+rVV10 supercell at one k-point, searched from several starting structures in PBEsol, corrected for its size, and set against HSE06's band edges", "program": "VASP 6.6.1, with our DFT code for the band edges and the permittivity, and pydefect 0.10.1 for the correction", "known_error": "Seven anion vacancies' levels were 0.6 eV from measured ones on average; formation energies were 0.5 eV off for Schottky and Frenkel pairs, nearly all in halides, and a like calculation of neutral oxygen vacancies was 0.8 eV off."}, "notes": ["Only the nearest neighbours are listed, so longer bonds may be left out.", "The remaining notes are on the crystal's structure and ground state.", "r²SCAN+rVV10 puts Cu's and Ag's filled d levels too high, so such a compound's gap is typically 0.6 to 1.1 eV too narrow, and can close."], "caution": "Some of these results are doubtful; see the notes after them.", "values": {"host_band_gap_eV": 0.94, "stable_charges": [1, -1], "further_charges_may_be_stable": true, "transition_levels": [{"charges": "+1/-1", "above_valence_band_eV": 0.65, "below_conduction_band_eV": 0.29}], "formation_energy_with_fermi_level_at_valence_band_top_eV": {"+1": 1.93, "0": 2.82, "-1": 3.22, "-2": 4.87}, "formation_energy_with_fermi_level_in_mid_gap_eV": 2.4, "growth_for_these_energies": {"favours_the_defect": "most", "chemical_potentials_from_elements_at_0_K_eV": {"P": -0.06}, "in_equilibrium_with": ["the phases into which the crystal would decompose, in its place", "elemental Ag", "solid AgP₂ from the Materials Project"]}}, "structure": {"cell": {"a": 4.175, "c": 12.172}, "sites": [["Ag", "1a", 0, 0, 0], ["In", "1d", 0, 0, 0.5], ["In", "2f", 0.5, 0.5, 0.2597], ["P", "2g", 0, 0.5, 0.3795], ["Se", "2g", 0, 0.5, 0.8686]], "relaxed_in": "r²SCAN+rVV10", "starting_structure": "a calculated one, made by putting other elements into a structure from the Materials Project or the Crystallography Open Database and relaxing it with the learned potential PET-OMat"}, "ground_state": {"method": "r²SCAN+rVV10", "program": "our DFT code", "energy_above_hull_meV_per_atom": 12, "magnetic_order": "none"}, "notes_on_the_results": {"notes": ["Charges from +3 to −3 were calculated, in a supercell of 64 atoms whose images lie 11.8 Å apart. There, at one mean-value k-point, away from Γ, VASP relaxed 18 defect structures with PBEsol, and then, with r²SCAN+rVV10, the best at each charge that the defect held. A relaxation stops, often at its first step in the second functional, once it is predicted to gain under 4 meV more in the first or 8 meV in the second, and that gain is counted. One that runs out of steps may have up to 50 meV left. The size correction (after Kumagai and Oba) uses a static permittivity of 10.3 to 11.2 by axis, from our DFT code's perturbation theory with r²SCAN. That functional gives this crystal a direct gap of only 0.47 eV, so the permittivity is a rough one, from a coarse k-mesh that avoids the points of high symmetry.", "Aligned by the mean electrostatic potential, HSE06's valence-band top lies 0.33 eV below r²SCAN+rVV10's, and its conduction-band bottom 0.18 eV above r²SCAN+rVV10's, whose gap is 0.42 eV with the supercell's settings. Unless it is said below, a deep level stays put while those edges move, so its depth changes by that edge's shift.", "The level (+1/−1) takes more than one electron at once (negative U), and there the charge 0 lies 0.24 eV higher.", "At a charge of +1, one In atom nearby moves 1.1 Å away from the site, and then has 1 P at 2.51 Å and 2 Se at 2.56 Å, while one other In atom moves 0.7 Å towards the site. At a charge of −1, its 4 nearest In (at first 2.55 Å away) move about 0.35 Å inwards.", "These energies put the crystal 12 meV per atom above its competing phases of other formulas, which is within the functional's error, so it is taken as level with them, which narrows the chemical potentials' range or fixes them.", "The following capture's numbers are only for information, and aren't settled, since its level may in truth be shallow. At a charge of 0 the defect can capture an electron from the conduction-band bottom, which frees 0.54 eV. The atoms then rearrange, by 23.4 amu^½ Å in mass-weighted distance, and give 1.06 eV to phonons, which is more than that, so it gives off no light. Of that relaxation, 0.06 eV is the correction for the cell's size, mostly for the ions' polarisation beyond it. The motion and its forces are only those within the cell. An atom moves by 1.5 Å or more, so that distance is too long if a like site lies nearer. By the forces that set off that motion, the phonons' mean energy is 10 meV, and so the Huang–Rhys factor is 102. The two states' parabolas cross 0.06 eV up, which is the classical barrier to capture without light. Any error in HSE06's gap passes into these energies. This capture is at the level (0/−1), 0.40 eV above the valence-band top and 0.54 eV below the conduction-band bottom. That isn't among the levels above, since the state at a charge of 0 misses being stable by 0.24 eV where it comes nearest. In that state, with one unpaired electron and 42% of the atoms' spin on two In, one In atom nearby moves 1.1 Å away from the site, and then has 1 P at 2.51 Å and 2 Se at 2.57 Å, while one other In atom moves 0.9 Å towards the site.", "With the Fermi level at the valence-band top, Se on P's site and a distant vacancy of Se together cost 0.8 eV less, so there this vacancy may turn into such a pair.", "With the Fermi level at the valence-band top, the formation energy is 6.27 eV at a charge of −3. By these runs that charge is never stable, and in a larger cell the defect may not keep it."]}, "run_times": {"this_property": ["Our DFT code, r²SCAN single point, 2 runs (8 atoms): 8 s (50 k-points) and 14 s (243 k-points) on 4 vCPUs (AMD EPYC).", "Our DFT code, r²SCAN single point with band energies, 2 runs (8 atoms, 128 k-points): 12 s (bands at 3 k-points) and 20 s (bands at 78 k-points) on 4 vCPUs (AMD EPYC).", "Our DFT code, HSE06 single point, 2 runs (8 atoms, 147 k-points): 49 to 68 s each on 16 vCPUs (AMD EPYC).", "Our DFT code, r²SCAN single point with band energies (8 atoms, 147 k-points, bands at 4 k-points): 12 s on 4 vCPUs (AMD EPYC).", "Our DFT code, r²SCAN DFPT permittivity and Born charges with their ground state (8 atoms, 36 k-points): 3.8 min on 4 vCPUs (AMD EPYC).", "Our DFT code, r²SCAN DFPT Γ-point phonons with their ground state (8 atoms, 36 k-points): 12 min on 4 vCPUs (AMD EPYC).", "pydefect, finite-size charge corrections, 21 runs: 2 to 3 s each on 4 vCPUs (AMD EPYC), summing to 45 s.", "Its runs, timed or not, include those on the perfect crystal, and any on an element, but not those behind its hull of competing phases."]}}